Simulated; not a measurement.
{"film": "amorphous In–Ga oxide (In:Ga = 3:1)", "defect": "one H in an oxygen vacancy", "method": "Plane-wave PAW DFT in VASP 6.6.1, with the potentials In_d, Ga_d_GW, Zn, O and H, at 450 eV, in a periodic amorphous cell of about 72 metal atoms, made self-consistent at the one k-point (¼, ¼, ¼). Each run begins with a rough one in PBEsol, which in a charged cell gives a BRMIX warning, as it starts from neutral atoms. Every run is a single point at a structure that r²SCAN relaxed in our DFT code, in a cell that a learned potential had quenched. A defect's structure is a minimum from a search about one site. It needn't be the lowest there, nor its charge the stable one. The cell has one defect for about 100 O, and a uniform background cancels any charge. Its O are matched to the perfect film's by the least movement, which also names any vacant site, and a distance from the defect is from the nearest of that site and its H. r²SCAN and LAK are meta-GGAs, and HSE06 is a screened hybrid. A hyperfine coupling, as ESR or ENDOR sees it, is between the cell's one unpaired electron and a nucleus, with the atoms at rest, scalar relativity and no spin–orbit coupling. It has an isotropic (Fermi contact) part and a dipolar one, and its principal values include both. The core's polarisation is included for O, and left out for the metals. The nuclear g-factors are 5.586 for ¹H, −0.758 for ¹⁷O, 1.231 for ¹¹⁵In, 1.344 for ⁶⁹Ga and 0.350 for ⁶⁷Zn, from PySCF's table. An atom's spin is that within its own sphere, so the atoms' spins add up to less than one, and H's small sphere holds only about 37% of a neutral H atom's. The spread is the share of the atoms over which the spin lies, by the participation ratio of their spins' sizes. The pattern's standard deviation is that in field of all the ESR lines together, resolved splittings included, from the couplings of all the cell's In, Ga and H, taken as those isotopes, over all directions, at a g of 2 and in a much greater field. It isn't one line's width, and where one nucleus gives most of it, ESR may see separate lines. In, Ga and Zn count as bonded to O within 2.65, 2.35 and 2.5 Å, and to H within 2.45, 2.2 and 2.25, and H to O within 1.3.", "film's_making": "The film is modelled by 8 cubic, periodic and stoichiometric cells of 180 atoms, with no surface and no hydrogen of their own. A learned potential cooled each from a melt, at 10 K/ps from 1,900 to 700 K, at no pressure. r²SCAN relaxed the cells to zero pressure, though a cube keeps a shear stress of about 1 GPa, and aged them: it put a vacancy (neutral, and +2) or a proton at each O, or a hydride beside each metal atom, relaxed, undid that and relaxed again, and kept any form that was over 0.04 eV lower with no O–O or metal–metal bond. A wider search can still find lower ones. A sputtered or ALD film isn't made so, and its structure may differ.", "known_errors": "Such a form is almost never the stable one, and many sites have none. Of about 2,100, 99% lay over the mean of the two neighbouring charges in HSE06, and a neutral H atom by 1.7 to 3.2 eV. In eight small radicals in r²SCAN, each element's largest principal values were on average within 3% of those of PySCF with all electrons. In another, whose spin lies in a p orbital of O, r²SCAN's isotropic part there was 50% too large, and HSE06's 4%. At a Zn with spin in its d shell, the core's term that is left out can exceed the isotropic coupling. In six defects' cells in r²SCAN, four k-points moved the largest isotropic coupling by at most 3%, though in three the gap closed, so a larger cell, which wasn't tried, might not hold the electron so. LAK's and HSE06's values are at r²SCAN's structure, and would differ at their own. No second code has repeated a film.", "lab_check": "Against the largest principal values at ten nuclei, of interstitial Zn in ZnSe, H in CaF₂, muonium in MgO and the radicals ZnH, GaO and InO, HSE06's median miss was 5%, with eight within 30%, which passes our bars of 15% and three quarters. r²SCAN's was 5%, and LAK's 6%. But the only Ga and In among them, in GaO and InO, were 46 and 68% too small in HSE06, 30 and 44% in r²SCAN, and 10 and 12% in LAK. We found no measured coupling of a vacancy, or in a film.", "series": "Hyperfine couplings: single H atoms in oxygen vacancies in amorphous In–Ga oxide (In:Ga = 3:1)", "cell": {"name": "cell 5, site 78", "atoms_with_no_defect": "In54 Ga18 O108", "side_Å": 13.21, "film's_density_g/cm³": 6.51}, "charge": "0", "hydrogen_is": "H on metal", "metals_about_the_vacant_site_in_the_perfect_film": "In2Ga", "atoms_within_4_Å_of_the_defect_or_described_below,_by_their_numbers_in_this_cell,_xyz_in_Å": "the vacant site: -0.18 1.19 0.10; H 179: 0.00 0.00 0.00; Ga 67: 0.81 -0.32 1.27; In 52: 0.83 2.76 -0.65; O 112: -1.01 -1.02 -1.76; In 38: 0.94 -1.72 -1.69; O 157: 0.07 3.29 1.70; O 92: 1.97 1.06 1.78; O 145: 2.54 -0.89 -0.53; O 77: -0.35 -0.97 2.58; O 164: -2.88 2.02 0.52; Ga 54: -1.78 3.02 1.74; In 11: -1.78 -2.57 -0.36; O 160: 1.91 -1.75 1.97; O 168: 0.60 2.45 -2.82; In 41: -3.24 0.36 -0.79; O 132: 0.14 -3.28 -0.42; O 110: -3.03 -1.24 0.56; O 146: -2.11 1.51 2.96; O 151: 2.94 2.48 -0.79; O 148: 1.73 -0.27 -3.11; O 74: 0.70 4.87 -0.67; In 49: 3.38 0.58 -1.84; Ga 66: 3.24 -2.14 0.65; In 44: 1.51 2.68 3.34; In 6: 2.09 3.15 -4.31; In 32: 4.29 3.86 -1.98", "about_this_form": ["In r²SCAN this form's highest filled level lies over the conduction edge or within 0.3 eV of it, so in a larger cell the band may take its electrons."], "electrons": "one more than O²⁻, OH⁻, H⁻ and H₂ need", "spin's_spread": {"r²SCAN": 0.033, "LAK": 0.029, "HSE06": 0.025}, "atom_with_the_most_spin_in_its_sphere": {"r²SCAN": "In 52", "LAK": "In 52", "HSE06": "In 52"}, "nuclei,_which_are_any_H_and_the_atoms_with_the_most_spin_or_contact_density": [{"nucleus": "¹H of atom 179", "neighbours_(and_how_many_O_each_metal_has)": "Ga at 1.54 Å (3 O); nearest O at 2.27 and 2.75 Å", "spin_in_s,_p_and_d": {"r²SCAN": "0.009 0.001 0.000", "LAK": "0.009 0.001 0.000", "HSE06": "0.008 0.001 0.000"}, "isotropic_coupling_MHz": {"r²SCAN": 37.8, "LAK": 36.9, "HSE06": 30.3}, "principal_values_MHz": {"r²SCAN": [34.0, 35.1, 44.3], "LAK": [32.6, 33.8, 44.1], "HSE06": [26.0, 27.2, 37.6]}}, {"nucleus": "¹¹⁵In of atom 52", "neighbours": "O at 2.11, 2.14, 2.20 and 2.53 Å; nearest metal In at 3.30 Å", "from_the_defect_Å": 2.01, "in_the_perfect_film": "O at 2.00, 2.04, 2.09 and 2.17 Å; nearest metal In at 3.38 Å", "moved_from_there_Å": 0.07, "spin_in_s,_p_and_d": {"r²SCAN": "0.198 0.065 -0.004", "LAK": "0.222 0.074 -0.009", "HSE06": "0.240 0.064 -0.001"}, "isotropic_coupling_MHz": {"r²SCAN": 6367, "LAK": 7021, "HSE06": 6991}, "principal_values_MHz": {"r²SCAN": [6303, 6310, 6487], "LAK": [6943, 6953, 7167], "HSE06": [6922, 6929, 7123]}}, {"nucleus": "¹⁷O of atom 168", "neighbours_(and_how_many_O_each_metal_has)": "In at 2.15 Å (5 O), In at 2.20 Å (4 O), In at 2.22 Å (6 O), In at 2.40 Å (6 O)", "from_the_defect_Å": 3.27, "in_the_perfect_film": "In at 2.14 Å (5 O), In at 2.17 Å (4 O), In at 2.26 Å (6 O), In at 2.35 Å (6 O)", "moved_from_there_Å": 0.18, "spin_in_s,_p_and_d": {"r²SCAN": "0.011 0.045 0.000", "LAK": "0.011 0.055 0.000", "HSE06": "0.012 0.045 0.000"}, "isotropic_coupling_MHz": {"r²SCAN": -102, "LAK": -106, "HSE06": -112}, "principal_values_MHz": {"r²SCAN": [-93, -94, -120], "LAK": [-96, -96, -124], "HSE06": [-102, -103, -131]}}, {"nucleus": "¹⁷O of atom 157", "neighbours_(and_how_many_O_each_metal_has)": "Ga at 1.87 Å (5 O), In at 2.23 Å (6 O), In at 2.27 Å (6 O), In at 2.53 Å (4 O)", "from_the_defect_Å": 2.65, "in_the_perfect_film": "Ga at 1.86 Å (5 O), In at 2.15 Å (6 O), In at 2.19 Å (6 O)", "moved_from_there_Å": 0.26, "spin_in_s,_p_and_d": {"r²SCAN": "0.009 0.040 0.000", "LAK": "0.009 0.049 0.000", "HSE06": "0.009 0.042 0.000"}, "isotropic_coupling_MHz": {"r²SCAN": -79, "LAK": -82, "HSE06": -84}, "principal_values_MHz": {"r²SCAN": [-71, -71, -95], "LAK": [-74, -74, -100], "HSE06": [-76, -76, -102]}}, {"nucleus": "⁶⁹Ga of atom 67", "neighbours": "O at 1.87, 1.87 and 1.93 Å; H at 1.54 Å; nearest metal In at 2.93 Å", "from_the_defect_Å": 1.54, "in_the_perfect_film": "O at 1.93, 1.94, 1.95, 2.01, 2.11 and 2.15 Å; nearest metal Ga at 3.01 Å", "moved_from_there_Å": 0.32, "spin_in_s,_p_and_d": {"r²SCAN": "0.007 0.009 0.002", "LAK": "0.009 0.010 0.002", "HSE06": "0.007 0.009 0.001"}, "isotropic_coupling_MHz": {"r²SCAN": 131, "LAK": 167, "HSE06": 132}, "principal_values_MHz": {"r²SCAN": [124, 124, 144], "LAK": [158, 159, 182], "HSE06": [126, 126, 145]}}, {"nucleus": "¹¹⁵In of atom 6", "neighbours": "O at 2.12, 2.17, 2.18, 2.21, 2.22 and 2.32 Å; nearest metal In at 3.27 Å", "from_the_defect_Å": 5.33, "in_the_perfect_film": "O at 2.11, 2.16, 2.16, 2.19, 2.26 and 2.29 Å; nearest metal In at 3.27 Å", "moved_from_there_Å": 0.08, "spin_in_s,_p_and_d": {"r²SCAN": "0.009 0.002 0.001", "LAK": "0.008 0.002 0.001", "HSE06": "0.009 0.002 0.001"}, "isotropic_coupling_MHz": {"r²SCAN": 283, "LAK": 233, "HSE06": 257}, "principal_values_MHz": {"r²SCAN": [280, 281, 288], "LAK": [230, 230, 240], "HSE06": [254, 254, 263]}}, {"nucleus": "¹¹⁵In of atom 32", "neighbours": "O at 2.09, 2.16, 2.20, 2.27, 2.27 and 2.27 Å; nearest metal Ga at 3.25 Å", "from_the_defect_Å": 5.6, "in_the_perfect_film": "O at 2.10, 2.18, 2.18, 2.25, 2.26 and 2.27 Å; nearest metal Ga at 3.23 Å", "moved_from_there_Å": 0.08, "spin_in_s,_p_and_d": {"r²SCAN": "0.006 0.001 0.001", "LAK": "0.005 0.001 0.000", "HSE06": "0.005 0.001 0.001"}, "isotropic_coupling_MHz": {"r²SCAN": 176, "LAK": 133, "HSE06": 150}, "principal_values_MHz": {"r²SCAN": [174, 174, 179], "LAK": [131, 132, 136], "HSE06": [148, 148, 154]}}], "ESR_pattern's_standard_deviation_mT": {"whole": {"r²SCAN": 654.9, "LAK": 721.4, "HSE06": 718.5}, "without_the_nucleus_that_adds_most": {"r²SCAN": 45.7, "LAK": 34.8, "HSE06": 38.7}}, "run_times": ["r²SCAN single point with spin, and hyperfine couplings, in VASP (180 atoms): 1,575 s on 16 vCPUs (Intel Xeon).", "LAK single point with spin, and hyperfine couplings, in VASP (180 atoms): 3,961 s on 16 vCPUs (AMD EPYC).", "HSE06 single point with spin, and hyperfine couplings, in VASP (180 atoms): 3,666 s on 32 vCPUs (AMD EPYC)."]}